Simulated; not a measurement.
{"material": "I4₁/amd YSi₂(001) on Fm-3m NbN(100)", "family": "joints between two conductors", "design": {"substrate": "NbN", "film": "YSi2", "fit": 1}, "method": "One abrupt interface between two stoichiometric slabs in vacuum, at 0 K, with the film strained to the substrate. Indices are on the axes of each space group's standard setting. Each crystal was relaxed beforehand in r²SCAN+rVV10 in VASP. The learned potential PET-MAD ranked its faces and endings, and with D3 chose the arrangement, and but for magnetic metals and some other magnets set the film's thinning and inner displacements and each slab's far face, which DFT holds as they are. r²SCAN+rVV10 in our DFT code (PAW, 480 eV, dipole correction) relaxed up to 6 Å on each side of the interface, and the same atoms of each slab alone, for up to three pairs of endings. The values are those of the pair with the highest work of separation less the cost of its two cuts, which is the potential's less what the bare slabs gain in DFT.", "check_against_measurements": {"summary": "The works were compared with published values for 30 pairs. The 6 pairs of solid elements, whose values rest on estimated surface energies, were 0.27 J/m² off (root mean square), but the 24 of a metal on a carbide, nitride or boride, mostly measured as liquid drops and then raised by 28% (the median by which the solid metals' calculated surface energies exceed their liquids' measured surface tensions), were 1.3 J/m² too high on average, and their differences hardly beat predicting none (1.15 against 1.26 J/m²). The work functions of 41 faces, nearly all of elements, were 0.31 eV off, and 0.11 eV too low on average. Works between other compounds, and the distance, are unchecked. About a fifth of the library was added after this comparison: most of its magnets, ordered alloys and semimetals, every crystal of over 24 atoms, and those with Pr, Nd or a noble gas.", "properties": {"work of separation": {"bar": "missed, with an error in a change of 1.18 J/m², against a bar of 0.45 and 1.44 for predicting no change", "least_change_taken_as_resolved": "1.45 J/m²"}, "contact potential": {"bar": "missed, with an error in a change of 0.41 eV, against a bar of 0.30 and 0.82 for predicting no change", "least_change_taken_as_resolved": "0.45 eV"}}}, "warnings": ["Nothing tests how far the two crystals would react in time, or whether this interface could be grown. Other faces, endings or oxygen contents can give very different values."], "caution": "Some of these results are doubtful; see the notes after them.", "substrate": {"formula": "NbN", "space_group": "Fm-3m", "lattice_lengths_A": [4.404, 4.404, 4.404], "face": "(100)", "cells_in_the_ending": 1, "outer_planes_before_relaxing": "NbN, NbN at 2.2 Å", "on_the_relaxed_bare_face": "each element's outermost atom lies at a depth of 0.0 Å for N and 0.3 Å for Nb", "bare_work_function_eV": 3.17}, "film": {"formula": "YSi2", "space_group": "I4_1/amd", "lattice_lengths_A": [3.953, 3.953, 14.593], "face": "(001)", "cells_in_the_ending": 1, "outer_planes_before_relaxing": "Si, Y at 1.2 Å, Si at 2.4 Å", "on_the_relaxed_bare_face": "each element's outermost atom lies at a depth of 0.0 Å for Si and 1.1 Å for Y", "note": "The lattice lengths are the unstrained crystal's, and the bare levels the strained film's.", "bare_work_function_eV": 4.53}, "fit": "5 cells of YSi₂(001) on 8 of NbN(100), with [120] along [001], in 77.6 Å² and 156 atoms; the film is strained by −0.3% and −0.3% in the plane and +0.6% along its normal", "values": {"work_of_separation_J_per_m2": 1.5, "shortest_distance_across_A": 1.89, "contact_potential_eV": 1.36}, "standard_errors": {}, "definitions": {"work_of_separation_J_per_m2": "The energy to part the interface into two relaxed slabs, with the film still strained.", "shortest_distance_across_A": "The shortest distance between an atom of the substrate and one of the film.", "contact_potential_eV": "The film's work function less the substrate's, on the bare faces that join."}, "search": ["the learned potential PET-MAD, with D3's dispersion, relaxed 32 placings, and has a work of separation of 1.48 J/m² for this one", "NbN ends, before relaxing and in one cell of its face, in NbN, NbN at 2.2 Å", "YSi₂ ends, before relaxing and in one cell of its face, in Si, Y at 1.2 Å, Si at 2.4 Å"], "other_endings": [], "bonding": "shortest distance across 1.89 Å (Si–N, the film's atom first); contacts within 1.17 times their covalent radii and 0.7 Å of both atoms' shortest: Si–N 1.3 per nm² at 1.89 Å, Y–N 2.6 per nm² at 2.35–2.73 Å, Si–Nb 12.9 per nm² at 2.62–2.88 Å, Y–Nb 1.3 per nm² at 3.34 Å", "structure": {"cell_A": [[6.229, 6.229, 0.0], [-6.229, 6.229, 0.0], [0.0, 0.0, 40.32]], "symbols": "Nb N Nb N Nb N Nb N Nb N Nb N Nb N Nb N Nb N Nb N Nb N Nb N Nb N Nb N Nb N Nb N Nb N Nb N Nb N Nb N Nb N Nb N Nb N Nb N Nb N Nb N Nb N Nb N Nb N Nb N Nb N Nb N Nb N Nb N Nb N Nb N Nb N Nb N Nb N Nb N Nb N Nb N Nb N Nb N Nb N Nb N Nb N Nb N Si Y Si Si Y Si Si Y Si Si Y Si Si Y Si Si Y Si Si Y Si Si Y Si Si Y Si Si Y Si Si Y Si Si Y Si Si Y Si Si Y Si Si Y Si Si Y Si Si Y Si Si Y Si Si Y Si Si Y Si", "substrate_atoms": 96, "positions_from_the_learned_potential_A": [[-1.55, 4.67, 7.31], [-3.11, 3.12, 7.03], [-3.11, 3.12, 9.23], [-1.56, 4.67, 9.42], [-1.56, 4.67, 11.58], [-3.11, 3.11, 11.58], [-2.94, 3.08, 13.77], [-1.58, 4.84, 13.89], [-1.46, 4.7, 16.17], [-3.12, 3.26, 16.01], [-2.87, 3.28, 18.26], [-1.56, 4.95, 18.38], [-1.55, 7.79, 7.31], [-3.11, 6.23, 7.03], [-3.11, 6.23, 9.23], [-1.56, 7.79, 9.42], [-1.56, 7.79, 11.58], [-3.11, 6.23, 11.58], [-3.15, 6.38, 13.82], [-1.41, 7.75, 13.67], [-1.56, 7.94, 15.84], [-2.99, 6.26, 16.06], [-3.26, 6.53, 18.26], [-1.5, 7.89, 17.93], [-4.67, 7.79, 7.31], [-6.22, 6.23, 7.03], [0.0, 0.0, 9.23], [1.56, 1.56, 9.42], [-4.67, 7.79, 11.58], [-6.23, 6.23, 11.58], [-6.0, 6.26, 13.78], [1.58, 1.8, 13.73], [-4.62, 7.73, 15.92], [-0.05, 0.08, 16.03], [6.11, 6.23, 18.43], [1.44, 1.67, 18.05], [1.56, 4.67, 7.31], [0.01, 3.12, 7.03], [0.0, 3.12, 9.23], [1.56, 4.67, 9.42], [1.56, 4.67, 11.58], [0.0, 3.11, 11.58], [0.01, 3.35, 13.69], [1.74, 4.72, 13.9], [1.56, 4.79, 16.21], [0.07, 3.12, 15.91], [0.01, 3.27, 18.14], [1.62, 4.72, 18.51], [1.56, 7.79, 7.31], [0.01, 6.23, 7.03], [0.0, 6.23, 9.23], [1.56, 7.79, 9.42], [1.56, 7.79, 11.58], [0.0, 6.23, 11.58], [0.18, 6.21, 13.69], [1.5, 7.98, 13.76], [1.72, 7.78, 15.95], [0.02, 6.36, 15.92], [0.08, 6.28, 18.16], [1.73, 7.88, 18.12], [-4.67, 4.67, 7.31], [0.01, 9.34, 7.03], [0.0, 9.34, 9.23], [-4.67, 4.67, 9.42], [1.56, 10.9, 11.58], [0.0, 9.34, 11.58], [-0.05, 9.51, 13.81], [-4.5, 4.61, 13.69], [-4.68, 4.83, 15.84], [0.15, 9.34, 16.06], [0.15, 9.28, 18.35], [-4.66, 4.78, 17.99], [-1.55, 10.9, 7.31], [-3.11, 9.34, 7.03], [3.12, 3.12, 9.23], [4.67, 4.67, 9.42], [-1.56, 10.9, 11.58], [-3.11, 9.34, 11.58], [-2.92, 9.4, 13.79], [4.68, 4.92, 13.72], [-1.45, 10.83, 15.9], [3.05, 3.19, 15.98], [3.21, 3.24, 18.14], [-1.47, 10.87, 18.06], [-1.55, 1.56, 7.31], [3.12, 6.23, 7.03], [3.12, 6.23, 9.23], [-1.56, 1.56, 9.42], [-1.56, 1.56, 11.58], [3.11, 6.23, 11.58], [3.13, 6.46, 13.78], [-1.31, 1.57, 13.7], [-1.62, 1.66, 15.85], [3.24, 6.17, 15.97], [3.11, 6.29, 18.14], [-1.53, 1.61, 17.94], [1.14, 9.16, 33.29], [-2.59, 4.18, 32.19], [1.15, 9.16, 31.0], [3.02, 8.54, 29.74], [-4.46, 4.8, 28.55], [3.02, 8.54, 27.43], [-2.59, 4.18, 26.16], [1.16, 9.18, 25.0], [-2.51, 4.1, 23.78], [-4.38, 4.73, 22.57], [2.49, 8.43, 21.41], [4.34, 6.36, 20.47], [-1.35, 1.69, 33.29], [1.14, 2.93, 32.19], [-1.34, 1.69, 31.0], [0.52, 1.06, 29.74], [-0.72, 3.55, 28.55], [0.53, 1.06, 27.43], [1.15, 2.93, 26.16], [-1.34, 1.68, 25.06], [1.18, 2.96, 23.79], [-0.7, 3.32, 22.48], [0.89, 0.9, 21.49], [-4.62, 4.72, 19.88], [-0.11, 5.42, 33.29], [2.39, 6.67, 32.19], [-0.1, 5.43, 31.0], [1.77, 4.8, 29.74], [0.53, 7.29, 28.55], [1.77, 4.8, 27.43], [2.39, 6.67, 26.16], [-0.12, 5.38, 25.1], [2.22, 6.67, 23.8], [0.26, 6.87, 22.55], [1.8, 4.7, 20.94], [-2.7, 8.17, 20.41], [3.63, 4.18, 33.29], [-0.1, 11.65, 32.19], [3.64, 4.18, 31.0], [-0.72, 9.78, 29.74], [4.26, 6.05, 28.55], [-0.72, 9.78, 27.43], [-0.1, 11.65, 26.16], [3.64, 4.24, 25.02], [-0.03, 11.73, 23.84], [4.19, 6.11, 22.74], [-0.76, 10.04, 21.58], [-0.19, 7.54, 20.39], [-3.84, 6.67, 33.29], [-1.35, 7.92, 32.19], [-3.83, 6.67, 31.0], [-1.97, 6.05, 29.74], [-3.21, 8.54, 28.55], [-1.96, 6.05, 27.43], [-1.34, 7.91, 26.16], [-3.82, 6.67, 25.04], [-1.34, 7.93, 23.88], [-3.15, 8.62, 22.63], [-1.9, 5.3, 20.8], [-1.12, 2.48, 20.32]], "relaxed_positions_A": [[-1.55, 4.67, 7.31], [-3.11, 3.12, 7.03], [-3.11, 3.12, 9.23], [-1.56, 4.67, 9.42], [-1.56, 4.67, 11.58], [-3.11, 3.11, 11.58], [-3.12, 2.92, 13.76], [-1.73, 4.66, 13.86], [-1.52, 4.63, 16.16], [-3.15, 3.22, 16.02], [-3.14, 3.23, 18.26], [-1.57, 4.8, 18.38], [-1.55, 7.79, 7.31], [-3.11, 6.23, 7.03], [-3.11, 6.23, 9.23], [-1.56, 7.79, 9.42], [-1.56, 7.79, 11.58], [-3.11, 6.23, 11.58], [-3.21, 6.25, 13.78], [-1.52, 7.63, 13.7], [-1.54, 7.92, 15.85], [-3.0, 6.23, 16.02], [-3.32, 6.29, 18.18], [-1.55, 7.81, 17.92], [-4.67, 7.79, 7.31], [-6.22, 6.23, 7.03], [0.0, 0.0, 9.23], [1.56, 1.56, 9.42], [-4.67, 7.79, 11.58], [-6.23, 6.23, 11.58], [-6.12, 6.22, 13.82], [1.52, 1.7, 13.7], [-4.68, 7.64, 15.86], [-0.1, 0.03, 16.07], [6.14, 6.09, 18.51], [1.46, 1.56, 18.0], [1.56, 4.67, 7.31], [0.01, 3.12, 7.03], [0.0, 3.12, 9.23], [1.56, 4.67, 9.42], [1.56, 4.67, 11.58], [0.0, 3.11, 11.58], [0.01, 3.37, 13.69], [1.74, 4.7, 13.89], [1.58, 4.7, 16.13], [0.06, 3.08, 15.88], [0.1, 3.23, 18.05], [1.56, 4.65, 18.59], [1.56, 7.79, 7.31], [0.01, 6.23, 7.03], [0.0, 6.23, 9.23], [1.56, 7.79, 9.42], [1.56, 7.79, 11.58], [0.0, 6.23, 11.58], [0.0, 6.0, 13.71], [1.36, 7.78, 13.74], [1.69, 7.81, 15.93], [0.01, 6.27, 15.91], [0.06, 6.15, 18.07], [1.66, 7.76, 18.13], [-4.67, 4.67, 7.31], [0.01, 9.34, 7.03], [0.0, 9.34, 9.23], [-4.67, 4.67, 9.42], [1.56, 10.9, 11.58], [0.0, 9.34, 11.58], [-0.16, 9.34, 13.78], [-4.65, 4.54, 13.65], [-4.7, 4.83, 15.77], [0.12, 9.33, 16.02], [0.11, 9.3, 18.3], [-4.75, 4.72, 17.89], [-1.55, 10.9, 7.31], [-3.11, 9.34, 7.03], [3.12, 3.12, 9.23], [4.67, 4.67, 9.42], [-1.56, 10.9, 11.58], [-3.11, 9.34, 11.58], [-2.99, 9.32, 13.77], [4.63, 4.83, 13.7], [-1.48, 10.77, 15.86], [3.04, 3.11, 15.98], [3.11, 3.19, 18.11], [-1.53, 10.79, 18.03], [-1.55, 1.56, 7.31], [3.12, 6.23, 7.03], [3.12, 6.23, 9.23], [-1.56, 1.56, 9.42], [-1.56, 1.56, 11.58], [3.11, 6.23, 11.58], [3.11, 6.44, 13.76], [-1.36, 1.59, 13.73], [-1.62, 1.62, 15.88], [3.19, 6.17, 15.97], [3.03, 6.14, 18.13], [-1.56, 1.56, 18.06], [1.2, 8.95, 33.34], [-2.54, 3.97, 32.24], [1.2, 8.95, 31.05], [3.07, 8.33, 29.79], [-4.4, 4.59, 28.6], [3.07, 8.33, 27.48], [-2.53, 3.97, 26.21], [1.22, 8.97, 25.05], [-2.45, 3.97, 23.79], [-4.32, 4.6, 22.55], [2.86, 8.25, 21.75], [4.3, 5.93, 20.49], [-1.3, 1.48, 33.34], [1.2, 2.72, 32.24], [-1.29, 1.48, 31.05], [0.58, 0.85, 29.79], [-0.66, 3.34, 28.6], [0.58, 0.85, 27.48], [1.2, 2.72, 26.21], [-1.29, 1.5, 25.09], [1.19, 2.77, 23.83], [-0.65, 3.21, 22.45], [0.67, 0.76, 21.63], [-4.65, 4.57, 20.06], [-0.05, 5.21, 33.34], [2.45, 6.46, 32.24], [-0.04, 5.22, 31.05], [1.83, 4.59, 29.79], [0.58, 7.08, 28.6], [1.83, 4.59, 27.48], [2.45, 6.46, 26.21], [-0.07, 5.17, 25.08], [2.21, 6.42, 23.85], [0.35, 6.86, 22.4], [1.89, 4.49, 21.3], [-2.88, 8.01, 20.42], [3.69, 3.97, 33.34], [-0.05, 11.44, 32.24], [3.7, 3.97, 31.05], [-0.67, 9.57, 29.79], [4.32, 5.84, 28.6], [-0.66, 9.57, 27.48], [-0.04, 11.44, 26.21], [3.69, 4.0, 25.09], [0.02, 11.5, 23.88], [4.23, 5.9, 22.83], [-0.72, 9.75, 21.79], [-0.44, 7.51, 20.26], [-3.79, 6.46, 33.34], [-1.29, 7.71, 32.24], [-3.78, 6.46, 31.05], [-1.91, 5.84, 29.79], [-3.15, 8.33, 28.6], [-1.91, 5.84, 27.48], [-1.29, 7.7, 26.21], [-3.77, 6.45, 25.08], [-1.27, 7.64, 23.92], [-3.16, 8.28, 22.72], [-1.83, 5.08, 20.7], [-1.3, 2.01, 19.87]], "largest_force_eV_per_A": 0.068}, "notes_on_the_results": {"warnings": ["The joined cell has rearranged, moving an atom of Si in YSi₂ by 1.5 Å, and another search could end elsewhere."]}, "run_times": ["structure search with the learned potential PET-MAD and D3 (156 atoms): 228 s on 16 vCPUs (Intel Xeon).", "r²SCAN+rVV10 relaxation of a slab in our DFT code, 5 runs (60 to 156 atoms): 117 to 699 s each on 16 vCPUs (AMD EPYC).", "r²SCAN+rVV10 single point of a slab in our DFT code, 3 runs (60 to 156 atoms): 49 to 212 s each on 16 vCPUs (Intel Xeon)."]}